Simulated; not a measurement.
{"formula": "BiCuO2", "space_group": "C2/m", "property": "effective masses", "method": {"name": "r²SCAN without spin–orbit coupling or phonons, as the bare bands' conductivity masses, averaged over each edge's carriers at 300 K", "program": "The DFT code and BoltzTraP2 26.3.1", "known_error": "Without spin–orbit coupling, masses in compounds of Tl, Pb, Bi, Po or At can be far off, and in our tests on two lead chalcogenides were about four times the measured ones or more."}, "notes": ["A carrier's mass is the harmonic mean over directions.", "The distance to the next band is the least at one k-point, among the states within 0.1 eV of the edge.", "Spin–orbit coupling on its heavy atoms can change the masses markedly.", "Coordinates of k are in the reciprocal axes of the conventional cell.", "The remaining notes are on the crystal's structure and ground state.", "r²SCAN binds monovalent Cu in oxides too weakly against divalent Cu and the metal, by about 0.1 eV for each Cu atom in our test against measurement. So it makes Cu₂O unstable against CuO and Cu, though the real one is stable.", "r²SCAN puts Cu's and Ag's filled d levels too high, so such a compound's gap is typically 0.8 to 1.5 eV too narrow, and can close.", "With spin–orbit coupling a gap in r²SCAN is usually too narrow, so it needn't be nearer the real one than the gap without."], "caution": "Some of these results are doubtful; see the notes after them.", "values": {"electron_mass_mₑ": 0.4, "electron_masses_by_direction_mₑ": {"at 24° from c": 0.34, "along b": 0.36, "at 24° from the normal to the bc plane": 0.58}, "electron_density_of_states_mass_mₑ": 0.4, "effective_density_of_conduction_states_at_300_K_per_cm3": 6.4e+18, "conduction_bottom_at": "Γ", "distance_to_the_next_conduction_band_eV": 1.23, "hole_mass_mₑ": 3.0, "hole_masses_by_direction_mₑ": {"at 13° from the normal to the bc plane": 1.7, "along b": 3.0, "at 13° from c": 11}, "hole_density_of_states_mass_mₑ": 8.6, "effective_density_of_valence_states_at_300_K_per_cm3": 6.4e+20, "valence_top_at": "near k = (1, 0.44, 0)", "distance_to_the_next_valence_band_eV": 0.03}, "structure": {"cell": {"a": 11.408, "b": 3.594, "c": 6.799, "beta": 99.35}, "sites": [["Bi", "4i", 0.2442, 0, 0.7363], ["Cu", "2a", 0, 0, 0], ["Cu", "2d", 0, 0.5, 0.5], ["O", "4i", 0.1515, 0, 0.1294], ["O", "4i", 0.3415, 0, 0.4897]], "relaxed_in": "r²SCAN", "starting_structure": "a calculated one from the Alexandria database"}, "ground_state": {"method": "r²SCAN", "program": "dft", "energy_above_hull_meV_per_atom": 100, "magnetic_order": "none"}, "notes_on_the_results": {"notes": ["HSE06 puts the valence top at zone-boundary point k = (0.5, 0.5, −0.5), so the holes' masses may differ from these.", "The remaining notes are on the crystal's structure and ground state.", "Another structure of this formula, one from the Materials Project in space group P2_1/m, lies 51 meV per atom below the crystal."]}, "run_times": {"this_property": ["r²SCAN single point with band energies, 2 runs (8 atoms, 80 k-points): 7 s (bands at 1 k-point) and 14 s (bands at 121 k-points) on 4 vCPUs (AMD EPYC).", "r²SCAN single point with band energies, 4 runs (8 atoms, 80 k-points): from 5 s to 9 s (both of those: bands at 320 k-points) on 16 vCPUs (AMD EPYC), summing to 27 s.", "BoltzTraP2, band interpolation and Boltzmann transport (8 atoms, 5 bands, 653 irreducible k-points): 12 s on 4 vCPUs (AMD EPYC).", "Together these used 9.4 vCPU-minutes."]}}